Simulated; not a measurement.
{"formula": "GaVO3", "space_group": "Cmcm", "property": "Bader charges", "method": {"name": "r²SCAN+U (U = 1 eV on V), with Bader's analysis of the density", "program": "our DFT code", "known_error": "In our tests on over 100 crystals, our DFT code's and VASP's mean charges of an element differed by 0.01 e in the median, and by about 0.3 e at most, in perchlorates, where our DFT code's match a calculation with all the electrons."}, "notes": ["A Bader charge is not an oxidation state: in a salt it's usually smaller, and in an alloy it also counts how the atoms share the space.", "Our own script averages the atoms' charges, and gives any maximum of the density on a bond between two like atoms of a non-metal or metalloid to those atoms.", "The remaining notes are on the crystal's structure and ground state.", "In our tests on oxides, the gap in r²SCAN with a U missed measured ones by 0.5 eV on average, and was about as often too wide as too narrow.", "r²SCAN+U can choose the wrong magnetic order, or give one to a crystal that really has none."], "caution": "The crystal's structure or ground state is in some doubt; see the notes after the results.", "structure": {"cell": {"a": 3.088, "b": 12.163, "c": 5.375}, "sites": [["Ga", "4c", 0, 0.0618, 0.25], ["V", "4c", 0, 0.3102, 0.25], ["O", "4c", 0, 0.4791, 0.25], ["O", "8f", 0, 0.169, 0.0056]], "relaxed_in": "r²SCAN+U (U = 1 eV on V)", "starting_structure": "a calculated one from the Alexandria database"}, "values": {"mean_charges_e": {"Ga": 1.9, "V": 1.97, "O": -1.29}, "mean_basin_volumes_Å3": {"Ga": 8.2, "V": 8.1, "O": 11.4}}, "ground_state": {"method": "r²SCAN+U", "program": "our DFT code", "energy_above_hull_meV_per_atom": 74, "magnetic_order": "antiferromagnetic"}, "notes_on_the_results": {"notes": ["The remaining notes are on the crystal's structure and ground state.", "The crystal lies 74 meV per atom above another structure of this formula, one from our own calculations in space group C2/c."]}, "run_times": {"this_property": ["Our DFT code, r²SCAN+U single point with Bader charges (20 atoms, 210 k-points, spin-polarised): 47 s on 16 vCPUs (AMD EPYC)."]}}